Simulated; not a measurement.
{"series": "Core levels after adsorption of compounds of Al on amorphous Al₂O₃ with 7.2 F per nm²", "what_changes": "the ligands", "about": "These values are gathered from the members' own records, and the series may have further members that aren't given here. A pair of members is compared in the methods that have both. The methods disagree on it if two put it in opposite orders, each by more than any stated margin, and it's otherwise too close to tell if one is within that margin. Signs are counted likewise. A percentage is null where the mean size is within the margin. Agreement between methods doesn't show that they're right.", "quantities": [{"quantity": "Al 2p3/2 binding energy from the clean face's vacuum level, in eV", "methods_and_checks": ["Plane-wave PAW DFT in VASP 6.6.1, as the difference of total energies with and without a core hole, corrected on a surface for the hole's periodic images. Each functional takes the same structure, which r²SCAN+rVV10 in our DFT code relaxed, mostly from a learned potential's proposal. Each element's binding energies are tied to one measured line, so the functionals' agreement on their size shows little, and it's their changes between members that test them. The runs have a frozen core, and on our test molecules r²SCAN's 2p shifts of Al, Si, P and S were on average 6 to 7% larger than all-electron PySCF's, by up to 0.6 eV, and some metals' were off by as large a share or more. A small shift whose initial- and final-state parts nearly cancel can be off by a larger one. A member with unlike atoms of an element gives the sort that its note names. Unless the quantity names an element, that atom can be of another element from one member to the next, as the one that binds comes first. Outside metals each face has its own zero, its vacuum level, so a change of binding energy between faces includes that of their potentials, and spectra wouldn't show it as it stands. Members can differ in their site and coverage, and their own records have the known errors."], "members": [{"member": "AlCl3", "note": "2p3/2 of Al in AlCl3, bonded to 3 Cl, and to F of the surface; its own record has a doubt; its sort is unchecked against measurements", "r²SCAN": 81.73, "HSE06": 81.72, "PBEsol": 81.43}, {"member": "AlMe2Cl", "note": "2p3/2 of Al in AlMe2Cl, bonded to 2 C and Cl, and to F of the surface; its sort is unchecked against measurements", "r²SCAN": 80.08, "HSE06": 80.07, "PBEsol": 79.93}, {"member": "AlMe3", "note": "2p3/2 of Al in AlMe3, bonded to 2 C, and to F of the surface; its own record has a doubt; its sort is unchecked against measurements", "r²SCAN": 80.66, "HSE06": 80.69, "PBEsol": 80.51}, {"member": "AlMe2(OiPr)", "note": "2p3/2 of Al in AlMe2(OiPr), bonded to O and 2 C, and to F of the surface; its sort is unchecked against measurements", "r²SCAN": 79.86, "HSE06": 79.85, "PBEsol": 79.72}, {"member": "AlEt3", "note": "2p3/2 of Al in AlEt3, bonded to 2 C, and to F of the surface; its own record has a doubt; its sort is unchecked against measurements", "r²SCAN": 80.36, "HSE06": 80.41, "PBEsol": 80.21}], "agreement": {"margin": 0.1, "all methods": {"on_each_member's_sign": {"agree": 5, "disagree": 0}, "on_each_pair's_order": {"agree": 10, "disagree": 0}}, "HSE06 against r²SCAN": {"on_each_member's_sign": {"agree": 5, "disagree": 0}, "on_each_pair's_order": {"agree": 10, "disagree": 0}, "mean_difference": 0.01, "mean_absolute_difference_as_percent_of_the_mean_size": 0.0, "mean_absolute_difference_in_changes_between_members_as_percent_of_their_mean_size": 3.7}, "PBEsol against r²SCAN": {"on_each_member's_sign": {"agree": 5, "disagree": 0}, "on_each_pair's_order": {"agree": 10, "disagree": 0}, "mean_difference": -0.178, "mean_absolute_difference_as_percent_of_the_mean_size": 0.2, "mean_absolute_difference_in_changes_between_members_as_percent_of_their_mean_size": 7.4}}}, {"quantity": "shift of the named atom's line from the free molecule's, in eV", "methods_and_checks": ["Plane-wave PAW DFT in VASP 6.6.1, as the difference of total energies with and without a core hole, corrected on a surface for the hole's periodic images. Each functional takes the same structure, which r²SCAN+rVV10 in our DFT code relaxed, mostly from a learned potential's proposal. Each element's binding energies are tied to one measured line, so the functionals' agreement on their size shows little, and it's their changes between members that test them. The runs have a frozen core, and on our test molecules r²SCAN's 2p shifts of Al, Si, P and S were on average 6 to 7% larger than all-electron PySCF's, by up to 0.6 eV, and some metals' were off by as large a share or more. A small shift whose initial- and final-state parts nearly cancel can be off by a larger one. A member with unlike atoms of an element gives the sort that its note names. Unless the quantity names an element, that atom can be of another element from one member to the next, as the one that binds comes first. Outside metals each face has its own zero, its vacuum level, so a change of binding energy between faces includes that of their potentials, and spectra wouldn't show it as it stands. Members can differ in their site and coverage, and their own records have the known errors."], "members": [{"member": "AlCl3", "note": "2p3/2 of Al in AlCl3, bonded to 3 Cl, and to F of the surface; counted from free AlCl3's Al bonded to 3 Cl; its own record has a doubt; its sort is unchecked against measurements", "r²SCAN": -0.91, "HSE06": -0.92, "PBEsol": -0.98}, {"member": "AlMe2Cl", "note": "2p3/2 of Al in AlMe2Cl, bonded to 2 C and Cl, and to F of the surface; counted from free AlMe2Cl's Al bonded to 2 C and Cl; its sort is unchecked against measurements", "r²SCAN": -0.37, "HSE06": -0.37, "PBEsol": -0.44}, {"member": "AlMe3", "note": "2p3/2 of Al in AlMe3, bonded to 2 C, and to F of the surface; counted from free AlMe3's Al bonded to 3 C; its own record has a doubt; its sort is unchecked against measurements", "r²SCAN": 1.32, "HSE06": 1.39, "PBEsol": 1.19}, {"member": "AlMe2(OiPr)", "note": "2p3/2 of Al in AlMe2(OiPr), bonded to O and 2 C, and to F of the surface; counted from free AlMe2(OiPr)'s Al bonded to O and 2 C; its sort is unchecked against measurements", "r²SCAN": 0.42, "HSE06": 0.42, "PBEsol": 0.34}, {"member": "AlEt3", "note": "2p3/2 of Al in AlEt3, bonded to 2 C, and to F of the surface; counted from free AlEt3's Al bonded to 3 C; its own record has a doubt; its sort is unchecked against measurements", "r²SCAN": 1.46, "HSE06": 1.53, "PBEsol": 1.34}], "agreement": {"margin": 0.1, "all methods": {"on_each_member's_sign": {"agree": 5, "disagree": 0}, "on_each_pair's_order": {"agree": 10, "disagree": 0}}, "HSE06 against r²SCAN": {"on_each_member's_sign": {"agree": 5, "disagree": 0}, "on_each_pair's_order": {"agree": 10, "disagree": 0}, "mean_difference": 0.026, "mean_absolute_difference_as_percent_of_the_mean_size": 3.3, "mean_absolute_difference_in_changes_between_members_as_percent_of_their_mean_size": 3.6}, "PBEsol against r²SCAN": {"on_each_member's_sign": {"agree": 5, "disagree": 0}, "on_each_pair's_order": {"agree": 10, "disagree": 0}, "mean_difference": -0.094, "mean_absolute_difference_as_percent_of_the_mean_size": 10.5, "mean_absolute_difference_in_changes_between_members_as_percent_of_their_mean_size": 2.6}}}, {"quantity": "Cl 2p3/2 binding energy from the clean face's vacuum level, in eV", "methods_and_checks": ["Plane-wave PAW DFT in VASP 6.6.1, as the difference of total energies with and without a core hole, corrected on a surface for the hole's periodic images. Each functional takes the same structure, which r²SCAN+rVV10 in our DFT code relaxed, mostly from a learned potential's proposal. Each element's binding energies are tied to one measured line, so the functionals' agreement on their size shows little, and it's their changes between members that test them. The runs have a frozen core, and on our test molecules r²SCAN's 2p shifts of Al, Si, P and S were on average 6 to 7% larger than all-electron PySCF's, by up to 0.6 eV, and some metals' were off by as large a share or more. A small shift whose initial- and final-state parts nearly cancel can be off by a larger one. A member with unlike atoms of an element gives the sort that its note names. Unless the quantity names an element, that atom can be of another element from one member to the next, as the one that binds comes first. Outside metals each face has its own zero, its vacuum level, so a change of binding energy between faces includes that of their potentials, and spectra wouldn't show it as it stands. Members can differ in their site and coverage, and their own records have the known errors."], "members": [{"member": "AlCl3", "note": "2p3/2 of Cl in AlCl3, bonded to Al, and to Al of the surface; its own record has a doubt; its sort is unchecked against measurements", "r²SCAN": 206.15, "HSE06": 206.16, "PBEsol": 206.09}, {"member": "AlMe2Cl", "note": "2p3/2 of Cl in AlMe2Cl, bonded to Al, and to Al of the surface; its sort is unchecked against measurements", "r²SCAN": 205.85, "HSE06": 205.85, "PBEsol": 205.8}], "agreement": {"margin": 0.1, "all methods": {"on_each_member's_sign": {"agree": 2, "disagree": 0}, "on_each_pair's_order": {"agree": 1, "disagree": 0}}, "HSE06 against r²SCAN": {"on_each_member's_sign": {"agree": 2, "disagree": 0}, "on_each_pair's_order": {"agree": 1, "disagree": 0}, "mean_difference": 0.005, "mean_absolute_difference_as_percent_of_the_mean_size": 0.0, "mean_absolute_difference_in_changes_between_members_as_percent_of_their_mean_size": 3.3}, "PBEsol against r²SCAN": {"on_each_member's_sign": {"agree": 2, "disagree": 0}, "on_each_pair's_order": {"agree": 1, "disagree": 0}, "mean_difference": -0.055, "mean_absolute_difference_as_percent_of_the_mean_size": 0.0, "mean_absolute_difference_in_changes_between_members_as_percent_of_their_mean_size": 3.3}}}, {"quantity": "shift from the substrate's own line, of a surface atom that the species has changed, in eV", "methods_and_checks": ["Plane-wave PAW DFT in VASP 6.6.1, as the difference of total energies with and without a core hole, corrected on a surface for the hole's periodic images. Each functional takes the same structure, which r²SCAN+rVV10 in our DFT code relaxed, mostly from a learned potential's proposal. Each element's binding energies are tied to one measured line, so the functionals' agreement on their size shows little, and it's their changes between members that test them. The runs have a frozen core, and on our test molecules r²SCAN's 2p shifts of Al, Si, P and S were on average 6 to 7% larger than all-electron PySCF's, by up to 0.6 eV, and some metals' were off by as large a share or more. A small shift whose initial- and final-state parts nearly cancel can be off by a larger one. A member with unlike atoms of an element gives the sort that its note names. Unless the quantity names an element, that atom can be of another element from one member to the next, as the one that binds comes first. Outside metals each face has its own zero, its vacuum level, so a change of binding energy between faces includes that of their potentials, and spectra wouldn't show it as it stands. Members can differ in their site and coverage, and their own records have the known errors."], "members": [{"member": "AlCl3", "note": "2p3/2 of surface Al bonded to F and 4 O, and to Cl of the species; its own record has a doubt; its sort is unchecked against measurements", "r²SCAN": 0.64, "HSE06": 0.61, "PBEsol": 0.54}, {"member": "AlMe2Cl", "note": "2p3/2 of surface Al bonded to F and 3 O, and to Cl of the species; its sort is unchecked against measurements", "r²SCAN": 0.61, "HSE06": 0.59, "PBEsol": 0.51}, {"member": "AlMe3", "note": "2p3/2 of surface Al bonded to F and 3 O, and to C of the species; its own record has a doubt; its sort is unchecked against measurements", "r²SCAN": -0.06, "HSE06": -0.09, "PBEsol": -0.09}, {"member": "AlMe2(OiPr)", "note": "2p3/2 of surface Al bonded to F and 3 O, and to O of the species; its sort is unchecked against measurements", "r²SCAN": 0.41, "HSE06": 0.4, "PBEsol": 0.35}, {"member": "AlEt3", "note": "2p3/2 of surface Al bonded to F and 3 O, and to C of the species; its own record has a doubt; its sort is unchecked against measurements", "r²SCAN": -0.31, "HSE06": -0.34, "PBEsol": -0.34}], "agreement": {"margin": 0.1, "all methods": {"on_each_member's_sign": {"agree": 4, "disagree": 0, "too_close_to_tell": 1}, "on_each_pair's_order": {"agree": 9, "disagree": 0, "too_close_to_tell": 1}}, "HSE06 against r²SCAN": {"on_each_member's_sign": {"agree": 4, "disagree": 0, "too_close_to_tell": 1}, "on_each_pair's_order": {"agree": 9, "disagree": 0, "too_close_to_tell": 1}, "mean_difference": -0.024, "mean_absolute_difference_as_percent_of_the_mean_size": 5.9, "mean_absolute_difference_in_changes_between_members_as_percent_of_their_mean_size": 1.9}, "PBEsol against r²SCAN": {"on_each_member's_sign": {"agree": 4, "disagree": 0, "too_close_to_tell": 1}, "on_each_pair's_order": {"agree": 9, "disagree": 0, "too_close_to_tell": 1}, "mean_difference": -0.064, "mean_absolute_difference_as_percent_of_the_mean_size": 15.8, "mean_absolute_difference_in_changes_between_members_as_percent_of_their_mean_size": 8.2}}}, {"quantity": "C 1s binding energy from the clean face's vacuum level, in eV", "methods_and_checks": ["Plane-wave PAW DFT in VASP 6.6.1, as the difference of total energies with and without a core hole, corrected on a surface for the hole's periodic images. Each functional takes the same structure, which r²SCAN+rVV10 in our DFT code relaxed, mostly from a learned potential's proposal. Each element's binding energies are tied to one measured line, so the functionals' agreement on their size shows little, and it's their changes between members that test them. The runs have a frozen core, and on our test molecules r²SCAN's 2p shifts of Al, Si, P and S were on average 6 to 7% larger than all-electron PySCF's, by up to 0.6 eV, and some metals' were off by as large a share or more. A small shift whose initial- and final-state parts nearly cancel can be off by a larger one. A member with unlike atoms of an element gives the sort that its note names. Unless the quantity names an element, that atom can be of another element from one member to the next, as the one that binds comes first. Outside metals each face has its own zero, its vacuum level, so a change of binding energy between faces includes that of their potentials, and spectra wouldn't show it as it stands. Members can differ in their site and coverage, and their own records have the known errors."], "members": [{"member": "AlMe2Cl", "note": "1s of C in AlMe2Cl, bonded to 3 H and Al; its sort is unchecked against measurements", "r²SCAN": 289.29, "HSE06": 289.35, "PBEsol": 289.37}, {"member": "AlMe3", "note": "1s of C in AlMe3, bonded to 3 H, and to Al of the surface; its own record has a doubt; its sort is unchecked against measurements", "r²SCAN": 290.55, "HSE06": 290.61, "PBEsol": 290.56}, {"member": "AlMe2(OiPr)", "note": "1s of C in AlMe2(OiPr), bonded to 3 H and Al; its sort is unchecked against measurements", "r²SCAN": 289.12, "HSE06": 289.17, "PBEsol": 289.17}, {"member": "AlEt3", "note": "1s of C in AlEt3, bonded to 2 H and C, and to Al of the surface; its own record has a doubt; its sort is unchecked against measurements", "r²SCAN": 290.37, "HSE06": 290.46, "PBEsol": 290.43}], "agreement": {"margin": 0.1, "all methods": {"on_each_member's_sign": {"agree": 4, "disagree": 0}, "on_each_pair's_order": {"agree": 6, "disagree": 0}}, "HSE06 against r²SCAN": {"on_each_member's_sign": {"agree": 4, "disagree": 0}, "on_each_pair's_order": {"agree": 6, "disagree": 0}, "mean_difference": 0.065, "mean_absolute_difference_as_percent_of_the_mean_size": 0.0, "mean_absolute_difference_in_changes_between_members_as_percent_of_their_mean_size": 2.2}, "PBEsol against r²SCAN": {"on_each_member's_sign": {"agree": 4, "disagree": 0}, "on_each_pair's_order": {"agree": 6, "disagree": 0}, "mean_difference": 0.05, "mean_absolute_difference_as_percent_of_the_mean_size": 0.0, "mean_absolute_difference_in_changes_between_members_as_percent_of_their_mean_size": 4.1}}}]}